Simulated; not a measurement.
{"formula": "V12CoSn3", "space_group": "Pmmm", "property": "orbital make-up of the electronic states", "method": {"name": "r²SCAN, with Löwdin's projections of the states", "program": "our DFT code", "known_error": "In our tests on 61 crystals, our DFT code and VASP agreed within 0.05 eV on a centre and 1 point on a share nine times in ten, but another choice of orbitals often changes a share by 10 to 60% of itself, and typically moves a centre by 0.1 eV, or by 0.3 for an early metal's d and 0.7 for a metal's p."}, "notes": ["Our DFT code projects the states on free atoms' orbitals, made orthogonal by Löwdin's method, and our own script averages over energy, so counts and shares are approximate.", "A shell's centre is the mean energy of the middle 80% of its filled states, over all its element's atoms, and its marks are the means around their 10% and 90% points. Its count includes its share of the bonds, so a formally empty shell has one too.", "Energies are from the Fermi level, and states are counted down to −12 eV, or −17 for V 3d, Sn 5s and Sn 5p. A shell may have gaps between its marks, so its centre is a mean and needn't be a level. Weight in a distant band can pull a mark far out, and the centre too.", "Densities of states are of both spins, and are converged to about 5%, except beside narrow peaks and in dips. Those at the Fermi level are averaged over about 0.1 eV, so beside a steep edge they take in its tail.", "The rest of the states lies in shells that aren't named, such as most elements' outer s, or in no orbital, as between the atoms. Most metals' empty p shells aren't projected on, so their neighbours' counts and shares take in part of that weight.", "These states are calculated without spin–orbit coupling, which would split Sn 5p.", "The remaining notes are on the crystal's structure and ground state.", "r²SCAN puts the magnetic metals Cr, Fe and Co too low in energy beside many of their compounds, so one that has been made can seem unstable, most of all where that element is among its competing phases.", "r²SCAN can give a metal moments that are too large, or that the real one lacks, and can choose the wrong order."], "caution": "The crystal's structure or ground state is in some doubt; see the notes after the results.", "structure": {"cell": {"a": 4.907, "b": 4.887, "c": 9.772}, "sites": [["V", "2m", 0, 0.2658, 0], ["V", "2n", 0, 0.2465, 0.5], ["V", "2s", 0.5, 0, 0.1131], ["V", "2s", 0.5, 0, 0.3676], ["V", "4x", 0.2588, 0.5, 0.2335], ["Co", "1f", 0.5, 0.5, 0], ["Sn", "1h", 0.5, 0.5, 0.5], ["Sn", "2q", 0, 0, 0.2471]], "relaxed_in": "r²SCAN", "starting_structure": "a guess, made by putting other elements into a known structure and scaling its cell"}, "values": {"filled_shells": {"V 3d": {"electrons_per_atom": 4.0, "centre_eV": -1.56, "lower_mark_eV": -3.5, "upper_mark_eV": -0.3}, "Co 3d": {"electrons_per_atom": 7.7, "centre_eV": -2.4, "lower_mark_eV": -3.5, "upper_mark_eV": -0.9}, "Sn 5s": {"electrons_per_atom": 1.3, "centre_eV": -8.66, "lower_mark_eV": -9.6, "upper_mark_eV": -5.6}, "Sn 5p": {"electrons_per_atom": 3.3, "centre_eV": -3.51, "lower_mark_eV": -5.2, "upper_mark_eV": -1.4}}, "states_at_the_fermi_level_per_eV_per_atom": 1.02, "mean_states_per_eV_per_atom_in_ranges_from_the_fermi_level": {"−1.5 to 0 eV": 1.21, "−0.3 to 0 eV": 1.07, "0 to 0.3 eV": 0.83, "0 to 1.5 eV": 0.89}, "shares_at_the_fermi_level_percent": {"V 3d": 86, "Co 3d": 3, "Sn 5p": 3, "the rest": 8}, "states_at_the_fermi_level_per_eV_per_atom_of_its_element": {"V 3d": 1.16, "Co 3d": 0.55, "Sn 5s": 0.014, "Sn 5p": 0.15}}, "ground_state": {"method": "r²SCAN", "program": "our DFT code", "energy_above_hull_meV_per_atom": 63, "magnetic_order": "antiferromagnetic"}, "notes_on_the_results": {"notes": ["Within 1.5 eV of the Fermi level the density of states, per eV and atom and averaged over about 0.1 eV, is highest (1.55) at −1.25 eV. It stays above half of that from −2.33 to +0.13 eV, which reaches beyond those 1.5 eV. Within 1.5 eV of the Fermi level it is lowest (0.77) at +0.20 eV.", "The remaining notes are on the crystal's structure and ground state.", "In its magnetic order, a distortion shifts atoms by up to 0.02 Å, which is averaged out in the structure that is given."]}, "run_times": {"this_property": ["Our DFT code, r²SCAN single point with density of states (32 atoms, 112 k-points, 896-point k-mesh for the density of states, spin-polarised): 7.8 min on 16 vCPUs (AMD EPYC)."]}}